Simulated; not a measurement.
{"film": "amorphous In–Ga–Zn oxide (In:Ga:Zn = 4:1:1)", "defect": "one H in an oxygen vacancy", "method": "Plane-wave PAW DFT in VASP 6.6.1, with the potentials In_d, Ga_d_GW, Zn, O and H, at 450 eV, in a periodic amorphous cell of about 72 metal atoms, made self-consistent at the one k-point (¼, ¼, ¼). Each run begins with a rough one in PBEsol, which in a charged cell gives a BRMIX warning, as it starts from neutral atoms. Every run is a single point at a structure that r²SCAN relaxed in our DFT code, in a cell that a learned potential had quenched. A defect's structure is a minimum from a search about one site. It needn't be the lowest there, nor its charge the stable one. The cell has one defect for about 100 O, and a uniform background cancels any charge. Its O are matched to the perfect film's by the least movement, which also names any vacant site, and a distance from the defect is from the nearest of that site and its H. r²SCAN and LAK are meta-GGAs, and HSE06 is a screened hybrid. A quadrupole coupling, as NMR sees it, is C_Q = eQV_zz/h, where V_zz is the largest principal value in size of the electric field gradient at the nucleus, with the atoms at rest and no spin. η is that tensor's asymmetry, from 0 to 1, and near 1 the sign of C_Q means little. Q is 2.85783 for ²H, −25.58 for ¹⁷O, 772 for ¹¹⁵In, 107 for ⁷¹Ga and 122 for ⁶⁷Zn, in mb (Pyykkö, Mol. Phys. 116, 1328, 2018), the last good to 8%. The cores are frozen, so their polarisation is left out. The atoms described are any H, any hydroxyl's O, the nearest metal to any H on metal and, where electrons are trapped, the nearby metal or pair of metals whose spheres gain most s electrons in r²SCAN. Beside an H, those must also match the metals that hold the electrons in our DFT code. If that leaves no O or no metal, the most changed one is added, which is that within 4 Å whose 1s level the defect moves most, up or down. In, Ga and Zn count as bonded to O within 2.65, 2.35 and 2.5 Å, and to H within 2.45, 2.2 and 2.25, and H to O within 1.3.", "film's_making": "The film is modelled by 7 cubic, periodic and stoichiometric cells of 174 atoms, with no surface and no hydrogen of their own. A learned potential cooled each from a melt, at 10 K/ps from 1,900 to 700 K, at no pressure. 1 more of this film's cells was dropped for beginning to crystallise. r²SCAN relaxed the cells to zero pressure, though a cube keeps a shear stress of about 1 GPa, and aged them: it put a vacancy (neutral, and +2) or a proton at each O, or a hydride beside each metal atom, relaxed, undid that and relaxed again, and kept any form that was over 0.04 eV lower with no O–O or metal–metal bond. A wider search can still find lower ones. A sputtered or ALD film isn't made so, and its structure may differ.", "known_errors": "Against PySCF's r²SCAN with all electrons in 11 small molecules, the gradients at In, Ga and Zn were on average 10 to 12% too small with the usual potentials, and 2 to 4% with semicore ones, which free the next s and p shells. With either they were about 4% too small at O, and 3% too large at H. In four cells of amorphous InGaZnO₄, semicore potentials raised In's by 10%, Ga's by 9% and Zn's by 4%. No value here is corrected for that. In five defects' cells with the usual potentials, a cutoff of 600 eV or four k-points moved an element's in r²SCAN by under 1% on average. No larger cell was tried, and no second code has repeated a film.", "lab_check": "Against seven measured couplings of Zn, Ga and O in crystalline oxides and hydroxides, r²SCAN's median miss was 20%, which misses our bar of 15%, LAK's 20% and HSE06's 18%. r²SCAN's were 20 to 26% too small at three Ga, 43% at the one Zn, and up to 17% too large at three O. With semicore potentials, which we tried afterwards, its median miss was 18%. We found none at In or H, or in a film.", "series": "Quadrupole couplings: single H atoms in oxygen vacancies in amorphous In–Ga–Zn oxide (In:Ga:Zn = 4:1:1)", "cell": {"name": "cell 6, site 170", "atoms_with_no_defect": "In48 Ga12 Zn12 O102", "side_Å": 13.17, "film's_density_g/cm³": 6.37}, "charge": "+1", "hydrogen_is": "H on metal", "metals_about_the_vacant_site_in_the_perfect_film": "In3", "atoms_within_4_Å_of_the_defect_or_described_below,_by_their_numbers_in_this_cell,_xyz_in_Å": "the vacant site: -0.21 0.07 -0.17; H 173: 0.00 0.00 0.00; In 2: 0.84 -1.56 0.53; In 40: 0.43 1.64 1.39; In 45: -2.29 0.73 -1.41; O 147: -1.84 1.98 0.34; O 110: 1.99 0.11 1.68; O 127: -1.07 -0.46 -2.68; O 119: -1.15 -2.05 1.61; O 92: -0.80 0.77 2.78; O 155: 1.97 -1.98 -1.20; O 89: -3.20 -0.60 0.02; In 25: -2.34 -0.39 2.00; O 111: -0.96 2.31 -2.21; In 28: 0.44 0.80 -3.17; O 122: 2.22 1.01 -2.19; O 134: 0.71 3.21 0.15; Zn 71: 2.08 2.50 -1.09; O 164: -0.17 -3.59 -0.37; Ga 53: -0.87 3.57 -0.80; Zn 61: 1.52 0.26 3.60; O 74: 1.68 -3.08 1.79", "nuclei": [{"nucleus": "²H of atom 173", "is": "an H on metal", "neighbours_(and_how_many_O_each_metal_has)": "In at 1.85 Å (5 O), In at 2.19 Å (5 O); nearest O at 2.61 and 2.73 Å", "C_Q_MHz": {"r²SCAN": 0.038, "LAK": 0.04, "HSE06": 0.039}, "η": {"r²SCAN": 0.46, "LAK": 0.45, "HSE06": 0.46}}, {"nucleus": "¹⁷O of atom 127", "is": "the most changed O within 4 Å", "neighbours_(and_how_many_O_each_metal_has)": "In at 2.03 Å (5 O), In at 2.12 Å (5 O), In at 2.16 Å (5 O)", "from_the_defect_Å": 2.71, "in_the_perfect_film": "In at 2.00 Å (5 O), In at 2.12 Å (5 O), In at 2.15 Å (6 O)", "moved_from_there_Å": 0.23, "in_the_perfect_film_in_r²SCAN": {"C_Q_MHz": 5.65, "η": 0.3}, "C_Q_MHz": {"r²SCAN": 5.28, "LAK": 4.84, "HSE06": 5.6}, "η": {"r²SCAN": 0.42, "LAK": 0.47, "HSE06": 0.39}}, {"nucleus": "¹¹⁵In of atom 2", "is": "the nearest metal to an H on metal", "neighbours": "O at 2.10, 2.14, 2.32, 2.33 and 2.44 Å; H at 1.85 Å; nearest metal In at 3.15 Å", "from_the_defect_Å": 1.85, "in_the_perfect_film": "O at 2.07, 2.12, 2.17, 2.32, 2.34 and 2.41 Å; nearest metal In at 3.15 Å", "moved_from_there_Å": 0.05, "in_the_perfect_film_in_r²SCAN": {"C_Q_MHz": -256, "η": 0.92}, "C_Q_MHz": {"r²SCAN": -260, "LAK": -258, "HSE06": -271}, "η": {"r²SCAN": 0.95, "LAK": 0.95, "HSE06": 0.95}}], "other_atoms_within_4_Å": {"columns": "the atom (and its neighbours), its distance from the defect in Å, C_Q in MHz in the perfect film in r²SCAN, the same here in r²SCAN, LAK and HSE06, and η here in r²SCAN", "rows": ["In 40 (5 O and 1 H, was 6 O) 2.19 -210 -392 -388 -415 0.35", "In 45 (5 O, was 6 O) 2.51 145 104 101 110 0.60", "O 147 (In2Ga2) 2.57 -3.58 -3.29 -3.11 -3.45 0.73", "O 110 (In3Zn) 2.61 2.51 1.84 1.71 1.98 0.79", "O 119 (In4) 2.85 2.25 2.19 2.04 2.31 0.81", "O 92 (In3) 2.99 4.06 4.32 4.04 4.51 0.13", "O 155 (In2Ga) 3.04 4.44 4.72 4.35 4.97 0.72", "O 89 (In2Ga) 3.08 5.91 6.07 5.63 6.33 0.15", "In 25 (5 O) 3.08 332 327 324 341 0.45", "O 111 (In3Ga) 3.12 -2.33 -1.92 -1.84 -2.00 0.91", "In 28 (5 O) 3.15 -355 -282 -277 -301 0.91", "O 122 (In2Zn) 3.28 4.56 4.30 3.99 4.45 0.46", "O 134 (InGaZn, was InGaZn2) 3.29 1.54 -3.00 -2.82 -3.19 0.71", "Zn 71 (4 O) 3.43 -26.0 -26.3 -26.5 -27.5 0.16", "O 164 (In4) 3.61 -2.44 -2.36 -2.06 -2.57 0.77", "Ga 53 (5 O) 3.62 -17.7 -15.1 -15.3 -15.5 0.82", "Zn 61 (4 O) 3.92 20.1 21.2 21.7 21.4 0.61", "O 74 (In4) 3.94 -2.11 -2.14 -1.96 -2.26 0.17"]}, "run_times": ["r²SCAN ground state, with core levels and field gradients, in VASP, 2 runs (174 atoms): 631 to 996 s each on 16 vCPUs (AMD EPYC).", "LAK ground state, with core levels and field gradients, in VASP (174 atoms): 709 s on 16 vCPUs (Intel Xeon).", "HSE06 ground state, with core levels and field gradients, in VASP (174 atoms): 4,093 s on 16 vCPUs (Intel Xeon)."]}